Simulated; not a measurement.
{"formula": "Na4Al3Si3O12I", "space_group": "P-43n", "property": "Raman spectrum", "method": {"name": "harmonic modes at Γ, from force constants, Born charges and Raman tensors by perturbation theory in r²SCAN, with Placzek's formula for a powder's areas at 532 nm and 300 K, off resonance", "program": "The DFT code, with our own scripts for the modes, their symmetries and their areas", "known_error": "In our tests on 40 insulators, half of 110 measured Raman lines were met within 1.4%, and nine in ten within 7%; the line of largest area was the one that is measured strongest in 8 of 10 crystals (whose spectra we took from memory), and no efficiency was set against a measured one."}, "notes": ["Strongest means of largest area. Widths aren't calculated, and a narrow line may stand taller.", "Polar modes are given at their transverse frequencies, with only the Raman area that is scattered near those. Their longitudinal and oblique waves scatter at other frequencies, and are left out of the lines, the total and the shares.", "Stability away from Γ wasn't calculated.", "The values leave out spin–orbit coupling.", "The remaining notes are on the crystal's structure and ground state.", "The gap in r²SCAN is typically 20 to 30% too narrow, by our tests.", "With spin–orbit coupling a gap in r²SCAN is usually too narrow, so it needn't be nearer the real one than the gap without."], "caution": "The crystal's structure or ground state is in some doubt; see the notes after the results.", "structure": {"cell": {"a": 9.007}, "sites": [["Na", "8e", 0.199, 0.199, 0.199], ["Al", "6c", 0.25, 0.5, 0], ["Si", "6d", 0.25, 0, 0.5], ["O", "24i", 0.0519, 0.3584, 0.6514], ["I", "2a", 0, 0, 0]], "relaxed_in": "r²SCAN", "starting_structure": "a measured one from the Crystallography Open Database"}, "values": {"lines_allowed_by_symmetry": 32, "strongest_line_cm-1": 447, "strongest_line_percent_of_area": 35, "strongest_line_efficiency_1e-9_per_cm_per_sr": 13, "total_efficiency_1e-9_per_cm_per_sr": 36, "lines": [{"frequency_cm-1": 99, "symmetry": "T2", "area_percent_of_strongest": 10, "kinetic_energy_and_motion": "O 74%"}, {"frequency_cm-1": 136, "symmetry": "A1", "area_percent_of_strongest": 17, "kinetic_energy_and_motion": "Na 87%"}, {"frequency_cm-1": 150, "symmetry": "T2", "area_percent_of_strongest": 20, "kinetic_energy_and_motion": "Na 87%"}, {"frequency_cm-1": 237, "symmetry": "A1", "area_percent_of_strongest": 61, "kinetic_energy_and_motion": "O 87%"}, {"frequency_cm-1": 447, "symmetry": "A1", "area_percent_of_strongest": 100, "kinetic_energy_and_motion": "O 100%"}, {"frequency_cm-1": 729, "symmetry": "T2", "area_percent_of_strongest": 11, "kinetic_energy_and_motion": "Al 39%, Si 30%, O 30%"}, {"frequency_cm-1": 1004, "symmetry": "A1", "area_percent_of_strongest": 19, "kinetic_energy_and_motion": "O 100%; stretches Si–O"}, {"frequency_cm-1": 1072, "symmetry": "E", "area_percent_of_strongest": 9, "kinetic_energy_and_motion": "O 71%, Si 28%; stretches Si–O"}], "other_lines_cm-1": [55, 136, 142, 161, 180, 207, 241, 244, 292, 301, 370, 401], "optical_modes_by_where_symmetry_allows_them": {"Raman": "4A1 + 10E", "Raman and infrared": "18T2", "neither Raman nor infrared": "6A2 + 17T1"}, "mean_electronic_permittivity": 2.35}, "ground_state": {"method": "r²SCAN", "program": "dft", "energy_above_hull_meV_per_atom": 0, "magnetic_order": "none"}, "notes_on_the_results": {"notes": ["Of the 32 lines, 8 are described in full, and 12 of the highest aren't listed at all. What is described has about 86% of the area, and takes in the 8 strongest.", "The remaining notes are on the crystal's structure and ground state.", "The ground state's band edges weren't searched for again with spin–orbit coupling, so its gap with that may be too wide."]}, "run_times": {"this_property": ["r²SCAN DFPT Γ-point phonons, permittivity and Born charges with their ground state (46 atoms, 3×3×3 k-mesh): 16 min on 16 vCPUs (Intel Xeon).", "r²SCAN DFPT Raman tensors and χ⁽²⁾ with their ground state (46 atoms, 2×2×2 k-mesh, 4×4×4 k-mesh for the field's response in a reduced basis): 33 min on 16 vCPUs (Intel Xeon).", "Together these used 13 vCPU-hours."]}}